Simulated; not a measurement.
{"material": "Ca₂N on Ge(110)", "family": "metallic compounds on silicon and germanium", "design": {"semiconductor": "Ge", "face": "(110)", "contact": "Ca2N"}, "name": "Ca₂N on Ge(110)", "semiconductor": "Ge", "semiconductor_face": "(110)", "contact": "Ca2N", "contact_structure": "relaxed from COD 2200084", "contact_space_group": "R-3m", "spin": "none, so any magnetic order is left out", "terminating_element": null, "segregated_element": null, "method": "Periodic cells of alternating semiconductor and contact, each with two interfaces and its own orientation of the contact, which takes the strain. The learned potential PET-MAD chose each cell's endings and arrangement. Our DFT code then relaxed all but the semiconductor's middle in r²SCAN (PAW, 480 eV). A barrier joins r²SCAN's Fermi level to the bulk's HSE06 band edges through the electrostatic potential in that middle, with spin–orbit coupling in the valence edge. It and the interface energy are means of the cell's two interfaces. The interface energy is against the bulk semiconductor and the strained contact, whose strain energy is the learned potential's, at the chemical potentials given, which are in the middle of any range that is left free, and against the pure element for any added atoms. That with no reservoir has each cell at the potentials that favour it least, of those that the two crystals allow. A relaxation has settled once its forces are under 0.12 eV/Å and the next step promises under 0.03 eV, or once they are under 0.35 eV/Å and two steps have gained under 0.03 eV.", "check_against_measurements": {"summary": "This method failed its comparison with measurements on such contacts. Against published barriers of 12 compound contacts on Si and Ge, half of them sputtered nitrides and most with one reading, it was 0.30 eV off (root mean square). The difference between two contacts was 0.36 eV off, which is worse than the 0.26 eV of predicting none, and had the right sign in only 7 of 18 pairs that differ by 0.2 eV or more. Three of the nitrides, including the worst miss, had an amorphous layer at the interface, which the calculation lacks, but it fails without them too. SiGe and interface energies are unchecked. So these values are this method's, and aren't known to be a real contact's.", "properties": {}}, "known_limit": "In the comparison with measurements, six of the seven contacts on Ge whose electron barriers were calculated under 0.35 eV measure 0.49 to 0.60 eV. So a low calculated electron barrier on Ge, or a high one for holes, is probably not a real contact's.", "notes": ["every interface is clean and at 0 K; the search lets the outer 3 to 4 Å of each crystal mix, which for a reactive metal can take up most or all of the contact, as that may be only 11 Å thick", "the search is short and can miss the lowest arrangement, and the barriers have no image lowering or band bending", "the k-mesh is shifted to leave out the zone's centre, so states at a band's very edge aren't sampled; a negative barrier means that the Fermi level lies in the band, and its size is rough", "VASP supplied the band edges' small steps from the k-mesh to the true extrema, and the spin–orbit shift"], "caution": "Some of these results are doubtful; see the notes after them.", "electron_barrier_eV": 0.74, "hole_barrier_eV": -0.08, "hse06_band_gap_eV": 0.65, "interface_energy_J_per_m2": -0.14, "interface_energy_with_no_reservoir_J_per_m2": -0.05, "values_are": "means over the cells", "cells_without_a_result": 0, "barrier_standard_error_eV": 0.1, "barrier_standard_error_is": "from the 0.14 eV by which such a contact's cells usually scatter", "chemical_potentials_against_the_elements_eV": {"Ge": 0.0, "Ca": -0.67, "N": -1.35}, "cells": [{"contact_face": "(0001)", "contact_strains_percent": [5.8, -3.6], "area_angstrom2": 113.9, "formula": "Ca62Ge130N30", "electron_barrier_eV": 0.74, "hole_barrier_eV": -0.08, "interface_energy_J_per_m2": -0.19, "rough_electron_barriers_at_the_semiconductors_upper_and_lower_faces_from_the_field_in_its_middle_eV": [0.82, 0.65], "k_mesh": [4, 2, 1], "largest_force_eV_per_angstrom": 0.095, "relaxation_settled": true, "thickest_mixed_layer_angstrom": 1.5, "contact_atoms": 92, "contact_atoms_over_3.6_angstrom_from_the_semiconductors": 70, "structure_from_the_learned_potential": {"lattice_angstrom": [[4.013, 5.676, 0.0], [-12.04, 11.351, 0.0], [3.759, 0.568, 45.015]], "species": ["Ca", "Ca", "Ca", "Ca", "Ca", "Ca", "Ca", "Ca", "Ca", "Ca", "N", "N", "N", "N", "N", "N", "N", "N", "N", "N", "Ca", "Ca", "Ca", "Ca", "Ca", "Ca", "Ca", "Ca", "Ca", "Ca", "Ge", "Ge", "Ge", "Ge", "Ge", "Ge", "Ge", "Ge", "Ge", "Ge", "Ca", "Ca", "Ge", "Ge", "Ge", "Ge", "Ge", "Ge", "Ge", "Ge", "Ge", "Ge", "Ge", "Ge", "Ge", "Ge", "Ge", "Ge", "Ge", "Ge", "Ge", "Ge", "Ge", "Ge", "Ge", "Ge", "Ge", "Ge", "Ge", "Ge", "Ge", "Ge", "Ge", "Ge", "Ge", "Ge", "Ge", "Ge", "Ge", "Ge", "Ge", "Ge", "Ge", "Ge", "Ge", "Ge", "Ge", "Ge", "Ge", "Ge", "Ge", "Ge", "Ge", "Ge", "Ge", "Ge", "Ge", "Ge", "Ge", "Ge", "Ge", "Ge", "Ge", "Ge", "Ge", "Ge", "Ge", "Ge", "Ge", "Ge", "Ge", "Ge", "Ge", "Ge", "Ge", "Ge", "Ge", "Ge", "Ge", "Ge", "Ge", "Ge", "Ge", "Ge", "Ge", "Ge", "Ge", "Ge", "Ge", "Ge", "Ge", "Ge", "Ge", "Ge", "Ge", "Ge", "Ge", "Ge", "Ge", "Ge", "Ge", "Ge", "Ge", "Ge", "Ge", "Ge", "Ge", "Ge", "Ge", "Ge", "Ge", "Ge", "Ge", "Ge", "Ge", "Ge", "Ge", "Ge", "Ge", "Ge", "Ge", "Ge", "Ca", "Ca", "Ca", "Ca", "Ca", "Ca", "Ca", "Ca", "Ca", "Ca", "N", "N", "N", "N", "N", "N", "N", "N", "N", "N", "Ca", "Ca", "Ca", "Ca", "Ca", "Ca", "Ca", "Ca", "Ca", "Ca", "Ca", "Ca", "Ca", "Ca", "Ca", "Ca", "Ca", "Ca", "Ca", "Ca", "N", "N", "N", "N", "N", "N", "N", "N", "N", "N", "Ca", "Ca", "Ca", "Ca", "Ca", "Ca", "Ca", "Ca", "Ca", "Ca"], "cartesian_positions_angstrom": [[-11.479, 11.277, -17.611], [0.94, 6.274, -17.553], [-9.446, 14.063, -17.556], [-1.09, 3.364, -17.515], [-2.624, 6.85, -17.332], [-7.763, 10.713, -17.31], [-5.779, 13.513, -17.304], [-0.586, 9.701, -17.276], [-4.163, 10.214, -17.208], [-6.17, 7.353, -17.203], [2.643, 4.853, -16.551], [-0.91, 5.471, -16.345], [0.68, 1.94, -16.349], [-9.757, 9.992, -16.3], [1.15, 8.301, -16.198], [-7.728, 12.793, -16.122], [-2.437, 8.917, -16.103], [-6.079, 9.459, -16.08], [-4.437, 6.066, -16.06], [-4.074, 12.282, -16.06], [0.81, 4.054, -15.272], [-7.608, 14.91, -15.088], [-9.676, 11.995, -15.05], [-1.168, 1.126, -15.031], [-0.674, 7.531, -14.896], [-2.594, 4.689, -14.847], [-7.91, 8.622, -14.807], [-4.224, 8.087, -14.731], [-5.883, 11.455, -14.703], [-2.211, 10.931, -14.658], [2.382, 4.175, -12.918], [0.45, 5.706, -12.68], [-2.465, 2.335, -12.378], [-7.444, 16.4, -12.299], [-5.843, 14.372, -12.293], [-4.232, 4.148, -12.287], [-4.138, 10.017, -12.279], [-2.24, 8.369, -12.268], [-6.046, 8.39, -12.262], [-7.85, 10.127, -12.16], [-8.371, 13.125, -12.126], [0.218, 2.982, -11.375], [-4.06, 5.546, -10.198], [-6.022, 7.069, -10.174], [-4.021, 11.311, -10.176], [-2.141, 7.135, -10.141], [-0.063, 5.805, -10.118], [-5.956, 12.867, -10.137], [1.966, 7.143, -10.004], [0.06, 0.053, -9.971], [-7.935, 11.282, -9.92], [-9.949, 12.77, -9.836], [-0.016, 4.301, -8.078], [-5.967, 8.427, -8.088], [-4.032, 9.961, -8.08], [-4.068, 4.274, -8.072], [-2.053, 8.494, -8.065], [-5.99, 14.179, -8.051], [-8.005, 15.6, -8.017], [-2.033, 2.888, -8.004], [-7.952, 9.854, -7.967], [2.012, 2.886, -7.941], [-6.02, 12.77, -6.02], [-2.007, 7.095, -6.02], [-6.02, 7.095, -6.02], [-10.033, 12.77, -6.02], [2.007, 7.095, -6.02], [-8.027, 11.351, -6.02], [-4.013, 5.676, -6.02], [-4.013, 11.351, -6.02], [0.0, 0.0, -6.02], [0.0, 5.676, -6.02], [-8.027, 9.932, -4.013], [-4.013, 4.257, -4.013], [-4.013, 9.932, -4.013], [-8.027, 15.608, -4.013], [0.0, 4.257, -4.013], [-6.02, 14.189, -4.013], [-2.007, 8.514, -4.013], [-6.02, 8.514, -4.013], [-10.033, 14.189, -4.013], [-2.007, 2.838, -4.013], [-6.02, 12.77, -2.007], [-2.007, 7.095, -2.007], [-6.02, 7.095, -2.007], [-10.033, 12.77, -2.007], [2.007, 7.095, -2.007], [-8.027, 11.351, -2.007], [-4.013, 5.676, -2.007], [-4.013, 11.351, -2.007], [-12.04, 11.351, -2.007], [0.0, 5.676, -2.007], [-8.027, 9.932, 0.0], [-4.013, 4.257, 0.0], [-4.013, 9.932, 0.0], [-8.027, 15.608, 0.0], [0.0, 4.257, 0.0], [-6.02, 14.189, 0.0], [-2.007, 8.514, 0.0], [-6.02, 8.514, 0.0], [-10.033, 14.189, 0.0], [-2.007, 2.838, 0.0], [-6.02, 12.77, 2.007], [-2.007, 7.095, 2.007], [-6.02, 7.095, 2.007], [-10.033, 12.77, 2.007], [2.007, 7.095, 2.007], [-8.027, 11.351, 2.007], [-4.013, 5.676, 2.007], [-4.013, 11.351, 2.007], [0.0, 0.0, 2.007], [0.0, 5.676, 2.007], [-8.027, 9.932, 4.013], [-4.013, 4.257, 4.013], [-4.013, 9.932, 4.013], [-8.027, 15.608, 4.013], [0.0, 4.257, 4.013], [-6.02, 14.189, 4.013], [-2.007, 8.514, 4.013], [-6.02, 8.514, 4.013], [-10.033, 14.189, 4.013], [-2.007, 2.838, 4.013], [-6.02, 12.77, 6.02], [-2.007, 7.095, 6.02], [-6.02, 7.095, 6.02], [-10.033, 12.77, 6.02], [2.007, 7.095, 6.02], [-8.027, 11.351, 6.02], [-4.013, 5.676, 6.02], [-4.013, 11.351, 6.02], [0.0, 0.0, 6.02], [0.0, 5.676, 6.02], [-6.011, 14.203, 8.023], [-8.008, 9.95, 8.032], [-3.996, 9.948, 8.037], [-8.033, 15.615, 8.039], [-6.001, 8.514, 8.037], [1.994, 2.831, 8.038], [-4.023, 4.262, 8.048], [-0.024, 4.254, 8.051], [-2.006, 8.489, 8.053], [-2.027, 2.808, 8.054], [-8.001, 11.376, 10.032], [-3.992, 11.378, 10.039], [-5.992, 12.827, 10.052], [-10.035, 12.776, 10.053], [-8.033, 16.996, 10.075], [1.97, 7.049, 10.067], [-5.997, 7.141, 10.079], [-2.024, 7.078, 10.083], [-4.03, 5.638, 10.093], [-0.038, 5.595, 10.12], [-7.973, 10.077, 12.091], [-3.976, 10.066, 12.093], [-5.942, 14.177, 12.098], [-5.97, 8.537, 12.102], [-2.045, 8.42, 12.122], [-8.019, 15.682, 12.141], [-10.005, 14.03, 12.141], [-4.049, 4.282, 12.144], [-2.068, 2.633, 12.144], [-0.064, 4.236, 12.182], [-4.171, 7.313, 14.436], [-5.894, 10.72, 14.458], [-7.884, 7.841, 14.463], [-0.524, 6.796, 14.512], [-9.542, 11.306, 14.517], [-2.142, 10.157, 14.548], [3.011, 6.233, 14.592], [-7.509, 14.091, 14.64], [-2.489, 3.952, 14.694], [1.044, 3.37, 14.791], [-6.015, 6.501, 15.84], [-7.662, 9.872, 15.848], [-4.005, 9.321, 15.848], [-5.667, 12.709, 15.871], [-2.347, 5.996, 15.907], [-7.237, 16.159, 15.944], [-0.352, 8.812, 15.937], [1.253, 5.435, 15.983], [-9.255, 13.305, 16.012], [-0.768, 2.572, 16.039], [-5.919, 8.573, 16.942], [-3.922, 11.409, 16.96], [-9.528, 9.118, 17.013], [-2.29, 8.062, 17.012], [-4.294, 5.253, 17.021], [-7.535, 11.925, 17.041], [1.32, 7.503, 17.126], [-0.671, 4.715, 17.136], [-9.096, 15.427, 17.151], [-11.129, 12.535, 17.156], [-9.376, 13.27, 21.116], [-7.371, 16.105, 21.114], [1.058, 5.332, 21.142], [-0.945, 2.495, 21.146], [-0.536, 8.734, 21.163], [-4.143, 9.289, 21.148], [-2.542, 5.896, 21.162], [-6.149, 6.451, 21.149], [-5.752, 12.692, 21.121], [-7.759, 9.85, 21.118], [-9.236, 15.338, 22.357], [-11.24, 12.499, 22.357], [1.2, 7.402, 22.388], [-0.808, 4.564, 22.39], [-4.414, 5.126, 22.4], [-4.008, 11.356, 22.375], [-2.408, 7.966, 22.397], [-6.016, 8.52, 22.373], [-9.63, 9.084, 22.347], [-7.624, 11.922, 22.338], [-9.489, 11.154, 23.576], [-7.481, 13.988, 23.59], [0.954, 3.213, 23.613], [2.956, 6.051, 23.604], [-0.652, 6.624, 23.636], [-4.269, 7.191, 23.633], [-2.658, 3.788, 23.636], [-2.262, 10.029, 23.633], [-5.879, 10.59, 23.602], [-7.885, 7.75, 23.608]]}, "structure_relaxed_in_r2scan": {"lattice_angstrom": [[4.013, 5.676, 0.0], [-12.04, 11.351, 0.0], [3.869, 0.573, 44.992]], "species": ["Ca", "Ca", "Ca", "Ca", "Ca", "Ca", "Ca", "Ca", "Ca", "Ca", "N", "N", "N", "N", "N", "N", "N", "N", "N", "N", "Ca", "Ca", "Ca", "Ca", "Ca", "Ca", "Ca", "Ca", "Ca", "Ca", "Ge", "Ge", "Ge", "Ge", "Ge", "Ge", "Ge", "Ge", "Ge", "Ge", "Ca", "Ca", "Ge", "Ge", "Ge", "Ge", "Ge", "Ge", "Ge", "Ge", "Ge", "Ge", "Ge", "Ge", "Ge", "Ge", "Ge", "Ge", "Ge", "Ge", "Ge", "Ge", "Ge", "Ge", "Ge", "Ge", "Ge", "Ge", "Ge", "Ge", "Ge", "Ge", "Ge", "Ge", "Ge", "Ge", "Ge", "Ge", "Ge", "Ge", "Ge", "Ge", "Ge", "Ge", "Ge", "Ge", "Ge", "Ge", "Ge", "Ge", "Ge", "Ge", "Ge", "Ge", "Ge", "Ge", "Ge", "Ge", "Ge", "Ge", "Ge", "Ge", "Ge", "Ge", "Ge", "Ge", "Ge", "Ge", "Ge", "Ge", "Ge", "Ge", "Ge", "Ge", "Ge", "Ge", "Ge", "Ge", "Ge", "Ge", "Ge", "Ge", "Ge", "Ge", "Ge", "Ge", "Ge", "Ge", "Ge", "Ge", "Ge", "Ge", "Ge", "Ge", "Ge", "Ge", "Ge", "Ge", "Ge", "Ge", "Ge", "Ge", "Ge", "Ge", "Ge", "Ge", "Ge", "Ge", "Ge", "Ge", "Ge", "Ge", "Ge", "Ge", "Ge", "Ge", "Ge", "Ge", "Ge", "Ge", "Ge", "Ge", "Ca", "Ca", "Ca", "Ca", "Ca", "Ca", "Ca", "Ca", "Ca", "Ca", "N", "N", "N", "N", "N", "N", "N", "N", "N", "N", "Ca", "Ca", "Ca", "Ca", "Ca", "Ca", "Ca", "Ca", "Ca", "Ca", "Ca", "Ca", "Ca", "Ca", "Ca", "Ca", "Ca", "Ca", "Ca", "Ca", "N", "N", "N", "N", "N", "N", "N", "N", "N", "N", "Ca", "Ca", "Ca", "Ca", "Ca", "Ca", "Ca", "Ca", "Ca", "Ca"], "cartesian_positions_angstrom": [[-11.48, 11.263, -17.572], [0.944, 6.254, -17.501], [-9.448, 14.057, -17.514], [-1.09, 3.35, -17.492], [-2.62, 6.838, -17.31], [-7.77, 10.704, -17.31], [-5.785, 13.51, -17.301], [-0.582, 9.691, -17.258], [-4.163, 10.209, -17.197], [-6.173, 7.347, -17.194], [2.654, 4.835, -16.468], [-0.907, 5.447, -16.326], [0.673, 1.937, -16.338], [-9.764, 9.982, -16.306], [1.149, 8.279, -16.192], [-7.752, 12.798, -16.165], [-2.432, 8.896, -16.099], [-6.083, 9.447, -16.097], [-4.436, 6.052, -16.044], [-4.08, 12.278, -16.06], [0.801, 4.03, -15.223], [-7.598, 14.886, -15.061], [-9.671, 11.976, -15.043], [-1.164, 1.131, -14.997], [-0.678, 7.526, -14.874], [-2.597, 4.669, -14.824], [-7.907, 8.614, -14.8], [-4.231, 8.091, -14.723], [-5.883, 11.44, -14.689], [-2.212, 10.917, -14.637], [2.366, 4.188, -12.837], [0.399, 5.693, -12.636], [-2.469, 2.358, -12.356], [-7.432, 16.405, -12.304], [-5.842, 14.356, -12.303], [-4.236, 4.146, -12.243], [-4.142, 10.026, -12.27], [-2.258, 8.385, -12.244], [-6.054, 8.4, -12.246], [-7.861, 10.138, -12.166], [-8.364, 13.109, -12.11], [0.195, 2.952, -11.301], [-4.074, 5.57, -10.178], [-6.04, 7.076, -10.159], [-4.035, 11.32, -10.158], [-2.151, 7.143, -10.117], [-0.07, 5.834, -10.074], [-5.964, 12.872, -10.127], [1.966, 7.123, -9.976], [0.056, 0.049, -9.969], [-7.928, 11.279, -9.921], [-9.944, 12.745, -9.824], [-0.008, 4.276, -8.062], [-5.973, 8.432, -8.073], [-4.045, 9.963, -8.073], [-4.065, 4.276, -8.066], [-2.054, 8.51, -8.052], [-5.999, 14.186, -8.044], [-8.012, 15.603, -8.007], [-2.029, 2.894, -8.0], [-7.964, 9.856, -7.963], [2.028, 2.87, -7.94], [-6.02, 12.77, -6.02], [-2.007, 7.095, -6.02], [-6.02, 7.095, -6.02], [-10.033, 12.77, -6.02], [2.007, 7.095, -6.02], [-8.027, 11.351, -6.02], [-4.013, 5.676, -6.02], [-4.013, 11.351, -6.02], [0.0, 0.0, -6.02], [0.0, 5.676, -6.02], [-8.027, 9.932, -4.013], [-4.013, 4.257, -4.013], [-4.013, 9.932, -4.013], [-8.027, 15.608, -4.013], [0.0, 4.257, -4.013], [-6.02, 14.189, -4.013], [-2.007, 8.514, -4.013], [-6.02, 8.514, -4.013], [-10.033, 14.189, -4.013], [-2.007, 2.838, -4.013], [-6.02, 12.77, -2.007], [-2.007, 7.095, -2.007], [-6.02, 7.095, -2.007], [-10.033, 12.77, -2.007], [2.007, 7.095, -2.007], [-8.027, 11.351, -2.007], [-4.013, 5.676, -2.007], [-4.013, 11.351, -2.007], [-12.04, 11.351, -2.007], [0.0, 5.676, -2.007], [-8.027, 9.932, 0.0], [-4.013, 4.257, 0.0], [-4.013, 9.932, 0.0], [-8.027, 15.608, 0.0], [0.0, 4.257, 0.0], [-6.02, 14.189, 0.0], [-2.007, 8.514, 0.0], [-6.02, 8.514, 0.0], [-10.033, 14.189, 0.0], [-2.007, 2.838, 0.0], [-6.02, 12.77, 2.007], [-2.007, 7.095, 2.007], [-6.02, 7.095, 2.007], [-10.033, 12.77, 2.007], [2.007, 7.095, 2.007], [-8.027, 11.351, 2.007], [-4.013, 5.676, 2.007], [-4.013, 11.351, 2.007], [0.0, 0.0, 2.007], [0.0, 5.676, 2.007], [-8.027, 9.932, 4.013], [-4.013, 4.257, 4.013], [-4.013, 9.932, 4.013], [-8.027, 15.608, 4.013], [0.0, 4.257, 4.013], [-6.02, 14.189, 4.013], [-2.007, 8.514, 4.013], [-6.02, 8.514, 4.013], [-10.033, 14.189, 4.013], [-2.007, 2.838, 4.013], [-6.02, 12.77, 6.02], [-2.007, 7.095, 6.02], [-6.02, 7.095, 6.02], [-10.033, 12.77, 6.02], [2.007, 7.095, 6.02], [-8.027, 11.351, 6.02], [-4.013, 5.676, 6.02], [-4.013, 11.351, 6.02], [0.0, 0.0, 6.02], [0.0, 5.676, 6.02], [-6.008, 14.207, 8.016], [-8.006, 9.944, 8.029], [-3.999, 9.943, 8.033], [-8.029, 15.613, 8.031], [-6.001, 8.515, 8.033], [1.999, 2.841, 8.021], [-4.026, 4.257, 8.038], [-0.026, 4.25, 8.037], [-2.005, 8.488, 8.047], [-2.025, 2.81, 8.042], [-8.006, 11.398, 10.014], [-3.998, 11.377, 10.036], [-5.983, 12.824, 10.048], [-10.03, 12.791, 10.039], [-8.031, 17.018, 10.05], [1.969, 7.053, 10.05], [-5.99, 7.119, 10.066], [-2.019, 7.068, 10.069], [-4.027, 5.625, 10.086], [-0.035, 5.592, 10.102], [-7.952, 10.075, 12.087], [-3.975, 10.043, 12.101], [-5.938, 14.232, 12.081], [-5.979, 8.543, 12.088], [-2.053, 8.41, 12.128], [-8.01, 15.706, 12.137], [-9.99, 14.077, 12.13], [-4.06, 4.276, 12.156], [-2.076, 2.633, 12.148], [-0.08, 4.244, 12.184], [-4.179, 7.33, 14.455], [-5.89, 10.699, 14.492], [-7.884, 7.844, 14.486], [-0.541, 6.812, 14.529], [-9.546, 11.288, 14.536], [-2.147, 10.163, 14.572], [2.989, 6.236, 14.614], [-7.513, 14.09, 14.65], [-2.5, 3.962, 14.709], [1.025, 3.369, 14.8], [-6.026, 6.515, 15.847], [-7.677, 9.881, 15.871], [-4.015, 9.341, 15.878], [-5.684, 12.72, 15.866], [-2.352, 6.003, 15.923], [-7.251, 16.154, 15.958], [-0.356, 8.826, 15.963], [1.247, 5.428, 15.999], [-9.273, 13.308, 16.01], [-0.78, 2.575, 16.055], [-5.926, 8.577, 16.967], [-3.929, 11.42, 16.979], [-9.544, 9.118, 17.026], [-2.293, 8.069, 17.029], [-4.297, 5.262, 17.034], [-7.553, 11.932, 17.048], [1.31, 7.505, 17.135], [-0.677, 4.714, 17.143], [-9.112, 15.422, 17.152], [-11.147, 12.536, 17.154], [-9.371, 13.274, 21.112], [-7.364, 16.115, 21.108], [1.064, 5.334, 21.141], [-0.94, 2.495, 21.145], [-0.531, 8.733, 21.162], [-4.14, 9.294, 21.138], [-2.538, 5.894, 21.161], [-6.146, 6.455, 21.14], [-5.751, 12.699, 21.107], [-7.76, 9.863, 21.106], [-9.228, 15.342, 22.344], [-11.233, 12.502, 22.354], [1.21, 7.399, 22.388], [-0.798, 4.56, 22.388], [-4.406, 5.124, 22.399], [-4.005, 11.362, 22.363], [-2.402, 7.965, 22.39], [-6.012, 8.527, 22.358], [-9.628, 9.094, 22.328], [-7.619, 11.928, 22.34], [-9.483, 11.159, 23.585], [-7.477, 13.998, 23.578], [0.965, 3.212, 23.61], [2.966, 6.047, 23.606], [-0.643, 6.619, 23.644], [-4.265, 7.193, 23.637], [-2.646, 3.781, 23.648], [-2.256, 10.029, 23.639], [-5.875, 10.597, 23.6], [-7.883, 7.76, 23.601]]}}, {"contact_face": "(0001)", "contact_strains_percent": [5.8, -3.6], "area_angstrom2": 113.9, "formula": "Ca62Ge130N30", "electron_barrier_eV": 0.73, "hole_barrier_eV": -0.08, "interface_energy_J_per_m2": -0.09, "k_mesh": [4, 2, 1], "largest_force_eV_per_angstrom": 0.077, "relaxation_settled": true, "thickest_mixed_layer_angstrom": 0.0, "contact_atoms": 92, "contact_atoms_over_3.6_angstrom_from_the_semiconductors": 70, "structure_from_the_learned_potential": {"lattice_angstrom": [[-8.027, 5.676, 0.0], [-4.013, -11.351, 0.0], [-3.946, -2.835, 44.949]], "species": ["Ca", "Ca", "Ca", "Ca", "Ca", "Ca", "Ca", "Ca", "Ca", "Ca", "N", "N", "N", "N", "N", "N", "N", "N", "N", "N", "Ca", "Ca", "Ca", "Ca", "Ca", "Ca", "Ca", "Ca", "Ca", "Ca", "Ca", "Ge", "Ge", "Ge", "Ge", "Ge", "Ge", "Ge", "Ge", "Ge", "Ge", "Ge", "Ge", "Ge", "Ge", "Ge", "Ge", "Ge", "Ge", "Ge", "Ge", "Ge", "Ge", "Ge", "Ge", "Ge", "Ge", "Ge", "Ge", "Ge", "Ge", "Ge", "Ge", "Ge", "Ge", "Ge", "Ge", "Ge", "Ge", "Ge", "Ge", "Ge", "Ge", "Ge", "Ge", "Ge", "Ge", "Ge", "Ge", "Ge", "Ge", "Ge", "Ge", "Ge", "Ge", "Ge", "Ge", "Ge", "Ge", "Ge", "Ge", "Ge", "Ge", "Ge", "Ge", "Ge", "Ge", "Ge", "Ge", "Ge", "Ge", "Ge", "Ge", "Ge", "Ge", "Ge", "Ge", "Ge", "Ge", "Ge", "Ge", "Ge", "Ge", "Ge", "Ge", "Ge", "Ge", "Ge", "Ge", "Ge", "Ge", "Ge", "Ge", "Ge", "Ge", "Ge", "Ge", "Ge", "Ge", "Ge", "Ge", "Ge", "Ge", "Ge", "Ge", "Ge", "Ge", "Ge", "Ge", "Ge", "Ge", "Ge", "Ge", "Ge", "Ge", "Ge", "Ge", "Ge", "Ge", "Ge", "Ge", "Ge", "Ge", "Ge", "Ge", "Ge", "Ge", "Ge", "Ge", "Ge", "Ge", "Ca", "Ca", "Ca", "Ca", "Ca", "Ca", "Ca", "Ca", "Ca", "Ca", "Ca", "N", "N", "N", "N", "N", "N", "N", "N", "N", "N", "Ca", "Ca", "Ca", "Ca", "Ca", "Ca", "Ca", "Ca", "Ca", "Ca", "Ca", "Ca", "Ca", "Ca", "Ca", "Ca", "Ca", "Ca", "Ca", "Ca", "N", "N", "N", "N", "N", "N", "N", "N", "N", "N", "Ca", "Ca", "Ca", "Ca", "Ca", "Ca", "Ca", "Ca", "Ca", "Ca"], "cartesian_positions_angstrom": [[-4.001, -3.82, -17.369], [-3.281, -7.172, -17.321], [-8.452, 0.737, -17.283], [-6.932, -6.078, -17.249], [-7.673, -2.668, -17.255], [-4.827, -0.362, -17.258], [-5.685, 2.951, -17.249], [-1.229, -1.516, -17.249], [-10.546, -4.944, -17.241], [-6.098, -9.488, -17.235], [-4.749, -5.707, -16.18], [-5.501, -2.323, -16.175], [-1.921, -3.477, -16.15], [-9.159, -1.153, -16.138], [-7.163, 4.494, -16.096], [-7.593, -7.996, -16.072], [-3.947, -9.104, -16.086], [-6.337, 1.066, -16.06], [-2.7, -0.027, -16.018], [-8.311, -4.545, -15.824], [-6.048, -4.207, -14.921], [-9.873, -2.968, -14.898], [-3.354, -1.979, -14.873], [-5.424, -7.561, -14.846], [-9.123, -6.554, -14.811], [-6.893, -0.818, -14.803], [-7.829, 2.596, -14.749], [-2.491, -5.313, -14.718], [-0.619, 0.412, -14.676], [-4.144, 1.459, -14.625], [-8.056, -4.39, -12.387], [-2.001, -2.861, -12.269], [-5.977, 2.723, -12.241], [-4.118, -6.972, -12.192], [-5.954, -8.764, -12.181], [-5.906, -2.662, -12.176], [-7.945, 4.334, -12.195], [-8.195, -1.273, -12.165], [-3.956, -1.125, -12.164], [-7.9, -7.231, -12.106], [-10.266, -2.841, -11.981], [-2.02, -4.163, -10.161], [-6.022, 1.448, -10.135], [-8.063, 0.038, -10.1], [-4.013, -5.642, -10.114], [-5.991, -4.164, -10.078], [-1.967, 1.396, -10.054], [-8.03, 5.577, -10.071], [-4.009, 0.027, -10.031], [-10.068, -4.305, -9.972], [-7.979, -5.79, -9.961], [-6.04, 2.798, -8.065], [-8.034, -1.374, -8.067], [-2.02, -2.862, -8.06], [-4.003, -7.051, -8.069], [-5.972, -8.535, -8.046], [-4.009, -1.406, -8.036], [-6.031, -2.813, -8.028], [-10.029, -2.827, -8.015], [-8.037, 4.236, -8.024], [-8.014, -7.162, -7.97], [-6.02, -4.257, -6.02], [-6.02, 1.419, -6.02], [-2.007, -4.257, -6.02], [-2.007, 1.419, -6.02], [-10.033, -4.257, -6.02], [-4.013, 0.0, -6.02], [-8.027, -5.676, -6.02], [0.0, 0.0, -6.02], [-4.013, -5.676, -6.02], [-8.027, 0.0, -6.02], [-4.013, -1.419, -4.013], [-8.027, -7.095, -4.013], [-8.027, 4.257, -4.013], [-4.013, -7.095, -4.013], [-8.027, -1.419, -4.013], [-6.02, -8.514, -4.013], [-6.02, -2.838, -4.013], [-10.033, -2.838, -4.013], [-2.007, -2.838, -4.013], [-6.02, 2.838, -4.013], [-2.007, 1.419, -2.007], [-6.02, -4.257, -2.007], [-10.033, -4.257, -2.007], [-2.007, -4.257, -2.007], [-6.02, 1.419, -2.007], [-4.013, -5.676, -2.007], [-4.013, 0.0, -2.007], [-8.027, 0.0, -2.007], [0.0, 0.0, -2.007], [-8.027, -5.676, -2.007], [-4.013, -7.095, 0.0], [-4.013, -1.419, 0.0], [-8.027, -1.419, 0.0], [-8.027, 4.257, 0.0], [-8.027, -7.095, 0.0], [-2.007, -2.838, 0.0], [-6.02, -8.514, 0.0], [-6.02, 2.838, 0.0], [-10.033, -2.838, 0.0], [-6.02, -2.838, 0.0], [-2.007, -4.257, 2.007], [-2.007, 1.419, 2.007], [-6.02, 1.419, 2.007], [-10.033, -4.257, 2.007], [-6.02, -4.257, 2.007], [0.0, 0.0, 2.007], [-4.013, -5.676, 2.007], [-8.027, -5.676, 2.007], [-8.027, 0.0, 2.007], [-4.013, 0.0, 2.007], [-8.027, 4.257, 4.013], [-4.013, -7.095, 4.013], [-8.027, -7.095, 4.013], [-8.027, -1.419, 4.013], [-4.013, -1.419, 4.013], [-10.033, -2.838, 4.013], [-2.007, -2.838, 4.013], [-6.02, -2.838, 4.013], [-6.02, 2.838, 4.013], [-6.02, -8.514, 4.013], [-10.033, -4.257, 6.02], [-2.007, -4.257, 6.02], [-6.02, -4.257, 6.02], [-6.02, 1.419, 6.02], [-2.007, 1.419, 6.02], [-8.027, 0.0, 6.02], [0.0, 0.0, 6.02], [-4.013, 0.0, 6.02], [-8.027, -5.676, 6.02], [-4.013, -5.676, 6.02], [-6.033, -8.447, 7.972], [-8.031, 4.245, 8.015], [-4.002, -1.444, 8.029], [-10.024, -2.818, 8.025], [-6.025, -2.85, 8.036], [-8.074, -7.073, 8.048], [-8.015, -1.396, 8.063], [-3.995, -7.056, 8.066], [-6.03, 2.795, 8.07], [-1.999, -2.882, 8.066], [-6.068, -9.818, 9.967], [-12.006, -5.626, 9.97], [-6.028, -4.284, 10.031], [-4.043, -0.092, 10.08], [-8.07, -5.654, 10.058], [-10.031, -4.157, 10.076], [-1.973, -4.294, 10.1], [-6.022, 1.384, 10.115], [-4.014, -5.702, 10.132], [-8.016, -0.093, 10.162], [-7.804, 4.244, 11.969], [-6.141, -8.378, 12.116], [-6.073, -3.142, 12.169], [-4.121, -1.606, 12.169], [-1.843, -2.991, 12.169], [-8.098, -6.855, 12.182], [-5.921, 2.708, 12.197], [-10.114, -2.922, 12.205], [-4.053, -6.978, 12.238], [-8.029, -1.408, 12.267], [-1.979, 0.134, 12.391], [-5.891, -5.741, 14.634], [-9.42, -4.695, 14.678], [-7.546, 1.03, 14.723], [-10.236, -1.205, 14.758], [-3.15, -3.47, 14.804], [-4.932, -9.077, 14.82], [-4.614, 3.274, 14.846], [-8.196, 4.355, 14.892], [-6.689, -2.306, 14.879], [-3.994, -0.081, 14.923], [-1.732, 0.261, 15.829], [-7.347, -4.258, 16.031], [-10.113, -6.534, 16.089], [-3.709, -5.35, 16.072], [-6.465, -7.64, 16.084], [-10.911, -3.1, 16.111], [-8.913, 2.545, 16.148], [-8.125, -0.808, 16.159], [-4.547, -1.963, 16.183], [-5.295, 1.421, 16.188], [-11.541, -5.02, 17.243], [-7.962, -6.15, 17.239], [-8.815, -2.77, 17.258], [-2.371, -1.618, 17.255], [-5.218, -3.923, 17.267], [-4.36, -7.237, 17.26], [-3.114, 1.792, 17.254], [-9.619, 0.654, 17.289], [-6.764, 2.888, 17.322], [-6.043, -0.466, 17.375], [-8.148, -1.108, 21.243], [-4.538, -2.246, 21.241], [-8.95, 2.296, 21.245], [-7.347, -4.516, 21.237], [-3.735, -5.649, 21.243], [-10.158, -6.785, 21.243], [-6.542, -7.923, 21.236], [-10.959, -3.383, 21.236], [-5.339, 1.162, 21.248], [-1.726, 0.023, 21.232], [-8.811, -3.014, 22.477], [-5.196, -4.147, 22.483], [-9.611, 0.394, 22.487], [-8.008, -6.419, 22.475], [-4.396, -7.555, 22.475], [-6.804, 2.664, 22.485], [-3.19, 1.527, 22.478], [-11.618, -5.284, 22.482], [-5.999, -0.742, 22.486], [-2.389, -1.877, 22.478], [-7.463, 0.764, 23.72], [-3.846, -0.375, 23.714], [-8.266, 4.17, 23.723], [-6.657, -2.643, 23.717], [-3.046, -3.775, 23.718], [-9.466, -4.912, 23.713], [-5.855, -6.05, 23.711], [-10.269, -1.509, 23.712], [-4.651, 3.032, 23.711], [-5.054, -9.455, 23.711]]}, "structure_relaxed_in_r2scan": {"lattice_angstrom": [[-8.027, 5.676, 0.0], [-4.013, -11.351, 0.0], [-3.836, -2.518, 44.971]], "species": ["Ca", "Ca", "Ca", "Ca", "Ca", "Ca", "Ca", "Ca", "Ca", "Ca", "N", "N", "N", "N", "N", "N", "N", "N", "N", "N", "Ca", "Ca", "Ca", "Ca", "Ca", "Ca", "Ca", "Ca", "Ca", "Ca", "Ca", "Ge", "Ge", "Ge", "Ge", "Ge", "Ge", "Ge", "Ge", "Ge", "Ge", "Ge", "Ge", "Ge", "Ge", "Ge", "Ge", "Ge", "Ge", "Ge", "Ge", "Ge", "Ge", "Ge", "Ge", "Ge", "Ge", "Ge", "Ge", "Ge", "Ge", "Ge", "Ge", "Ge", "Ge", "Ge", "Ge", "Ge", "Ge", "Ge", "Ge", "Ge", "Ge", "Ge", "Ge", "Ge", "Ge", "Ge", "Ge", "Ge", "Ge", "Ge", "Ge", "Ge", "Ge", "Ge", "Ge", "Ge", "Ge", "Ge", "Ge", "Ge", "Ge", "Ge", "Ge", "Ge", "Ge", "Ge", "Ge", "Ge", "Ge", "Ge", "Ge", "Ge", "Ge", "Ge", "Ge", "Ge", "Ge", "Ge", "Ge", "Ge", "Ge", "Ge", "Ge", "Ge", "Ge", "Ge", "Ge", "Ge", "Ge", "Ge", "Ge", "Ge", "Ge", "Ge", "Ge", "Ge", "Ge", "Ge", "Ge", "Ge", "Ge", "Ge", "Ge", "Ge", "Ge", "Ge", "Ge", "Ge", "Ge", "Ge", "Ge", "Ge", "Ge", "Ge", "Ge", "Ge", "Ge", "Ge", "Ge", "Ge", "Ge", "Ge", "Ge", "Ge", "Ge", "Ge", "Ge", "Ge", "Ge", "Ca", "Ca", "Ca", "Ca", "Ca", "Ca", "Ca", "Ca", "Ca", "Ca", "Ca", "N", "N", "N", "N", "N", "N", "N", "N", "N", "N", "Ca", "Ca", "Ca", "Ca", "Ca", "Ca", "Ca", "Ca", "Ca", "Ca", "Ca", "Ca", "Ca", "Ca", "Ca", "Ca", "Ca", "Ca", "Ca", "Ca", "N", "N", "N", "N", "N", "N", "N", "N", "N", "N", "Ca", "Ca", "Ca", "Ca", "Ca", "Ca", "Ca", "Ca", "Ca", "Ca"], "cartesian_positions_angstrom": [[-4.008, -3.832, -17.353], [-3.273, -7.18, -17.294], [-8.45, 0.726, -17.253], [-6.928, -6.088, -17.258], [-7.675, -2.669, -17.238], [-4.827, -0.367, -17.237], [-5.684, 2.942, -17.237], [-1.225, -1.53, -17.238], [-10.533, -4.951, -17.216], [-6.091, -9.493, -17.222], [-4.76, -5.714, -16.181], [-5.502, -2.333, -16.176], [-1.924, -3.485, -16.144], [-9.154, -1.163, -16.115], [-7.163, 4.483, -16.095], [-7.587, -8.003, -16.093], [-3.942, -9.105, -16.075], [-6.337, 1.061, -16.045], [-2.695, -0.039, -16.024], [-8.336, -4.559, -15.886], [-6.067, -4.21, -14.914], [-9.881, -2.977, -14.867], [-3.358, -1.985, -14.871], [-5.423, -7.559, -14.835], [-9.088, -6.582, -14.816], [-6.88, -0.825, -14.773], [-7.814, 2.6, -14.731], [-2.492, -5.318, -14.695], [-0.627, 0.398, -14.676], [-4.131, 1.46, -14.602], [-8.081, -4.387, -12.318], [-2.015, -2.842, -12.244], [-5.98, 2.757, -12.211], [-4.121, -6.963, -12.185], [-5.949, -8.763, -12.165], [-5.917, -2.663, -12.146], [-7.959, 4.316, -12.153], [-8.166, -1.273, -12.106], [-3.982, -1.124, -12.16], [-7.891, -7.234, -12.072], [-10.225, -2.724, -11.875], [-2.025, -4.165, -10.135], [-6.007, 1.451, -10.108], [-8.059, 0.079, -10.062], [-4.026, -5.632, -10.101], [-6.0, -4.179, -10.063], [-1.963, 1.385, -10.042], [-8.027, 5.595, -10.054], [-4.006, 0.035, -10.021], [-10.051, -4.327, -9.953], [-7.977, -5.799, -9.933], [-6.042, 2.811, -8.05], [-8.032, -1.38, -8.062], [-2.03, -2.843, -8.046], [-4.001, -7.055, -8.069], [-5.972, -8.536, -8.044], [-4.017, -1.408, -8.034], [-6.038, -2.81, -8.026], [-10.03, -2.818, -8.017], [-8.032, 4.231, -8.017], [-8.006, -7.177, -7.95], [-6.02, -4.257, -6.02], [-6.02, 1.419, -6.02], [-2.007, -4.257, -6.02], [-2.007, 1.419, -6.02], [-10.033, -4.257, -6.02], [-4.013, 0.0, -6.02], [-8.027, -5.676, -6.02], [0.0, 0.0, -6.02], [-4.013, -5.676, -6.02], [-8.027, 0.0, -6.02], [-4.013, -1.419, -4.013], [-8.027, -7.095, -4.013], [-8.027, 4.257, -4.013], [-4.013, -7.095, -4.013], [-8.027, -1.419, -4.013], [-6.02, -8.514, -4.013], [-6.02, -2.838, -4.013], [-10.033, -2.838, -4.013], [-2.007, -2.838, -4.013], [-6.02, 2.838, -4.013], [-2.007, 1.419, -2.007], [-6.02, -4.257, -2.007], [-10.033, -4.257, -2.007], [-2.007, -4.257, -2.007], [-6.02, 1.419, -2.007], [-4.013, -5.676, -2.007], [-4.013, 0.0, -2.007], [-8.027, 0.0, -2.007], [0.0, 0.0, -2.007], [-8.027, -5.676, -2.007], [-4.013, -7.095, 0.0], [-4.013, -1.419, 0.0], [-8.027, -1.419, 0.0], [-8.027, 4.257, 0.0], [-8.027, -7.095, 0.0], [-2.007, -2.838, 0.0], [-6.02, -8.514, 0.0], [-6.02, 2.838, 0.0], [-10.033, -2.838, 0.0], [-6.02, -2.838, 0.0], [-2.007, -4.257, 2.007], [-2.007, 1.419, 2.007], [-6.02, 1.419, 2.007], [-10.033, -4.257, 2.007], [-6.02, -4.257, 2.007], [0.0, 0.0, 2.007], [-4.013, -5.676, 2.007], [-8.027, -5.676, 2.007], [-8.027, 0.0, 2.007], [-4.013, 0.0, 2.007], [-8.027, 4.257, 4.013], [-4.013, -7.095, 4.013], [-8.027, -7.095, 4.013], [-8.027, -1.419, 4.013], [-4.013, -1.419, 4.013], [-10.033, -2.838, 4.013], [-2.007, -2.838, 4.013], [-6.02, -2.838, 4.013], [-6.02, 2.838, 4.013], [-6.02, -8.514, 4.013], [-10.033, -4.257, 6.02], [-2.007, -4.257, 6.02], [-6.02, -4.257, 6.02], [-6.02, 1.419, 6.02], [-2.007, 1.419, 6.02], [-8.027, 0.0, 6.02], [0.0, 0.0, 6.02], [-4.013, 0.0, 6.02], [-8.027, -5.676, 6.02], [-4.013, -5.676, 6.02], [-6.04, -8.429, 7.946], [-8.031, 4.236, 8.015], [-3.996, -1.449, 8.023], [-10.027, -2.811, 8.013], [-6.016, -2.85, 8.032], [-8.075, -7.074, 8.041], [-8.003, -1.415, 8.043], [-3.989, -7.069, 8.048], [-6.033, 2.799, 8.066], [-2.002, -2.876, 8.061], [-6.07, -9.809, 9.926], [-12.023, -5.601, 9.946], [-6.027, -4.3, 10.012], [-4.036, -0.076, 10.056], [-8.07, -5.647, 10.04], [-10.03, -4.178, 10.046], [-1.97, -4.335, 10.062], [-6.011, 1.374, 10.095], [-4.022, -5.708, 10.104], [-8.008, -0.095, 10.131], [-7.828, 4.172, 11.881], [-6.154, -8.378, 12.066], [-6.049, -3.142, 12.148], [-4.118, -1.605, 12.13], [-1.859, -2.975, 12.102], [-8.101, -6.855, 12.161], [-5.924, 2.705, 12.176], [-10.096, -2.906, 12.147], [-4.048, -7.019, 12.202], [-8.016, -1.423, 12.236], [-1.966, 0.126, 12.31], [-5.915, -5.763, 14.589], [-9.422, -4.704, 14.657], [-7.549, 1.018, 14.683], [-10.253, -1.225, 14.725], [-3.17, -3.483, 14.753], [-4.96, -9.079, 14.799], [-4.618, 3.257, 14.821], [-8.196, 4.347, 14.852], [-6.691, -2.318, 14.861], [-3.977, -0.097, 14.903], [-1.71, 0.257, 15.875], [-7.351, -4.265, 16.012], [-10.116, -6.551, 16.064], [-3.708, -5.364, 16.036], [-6.468, -7.653, 16.079], [-10.91, -3.112, 16.083], [-8.918, 2.533, 16.107], [-8.122, -0.82, 16.135], [-4.544, -1.973, 16.162], [-5.286, 1.41, 16.168], [-11.554, -5.033, 17.201], [-7.97, -6.164, 17.206], [-8.822, -2.779, 17.224], [-2.372, -1.64, 17.223], [-5.22, -3.939, 17.222], [-4.364, -7.248, 17.223], [-3.115, 1.783, 17.239], [-9.623, 0.645, 17.241], [-6.773, 2.875, 17.277], [-6.038, -0.473, 17.337], [-8.137, -1.093, 21.273], [-4.526, -2.233, 21.275], [-8.939, 2.309, 21.274], [-7.335, -4.499, 21.261], [-3.724, -5.633, 21.269], [-10.148, -6.773, 21.263], [-6.534, -7.909, 21.257], [-10.95, -3.366, 21.259], [-5.331, 1.173, 21.273], [-1.718, 0.036, 21.262], [-8.8, -2.996, 22.499], [-5.185, -4.13, 22.509], [-9.6, 0.411, 22.511], [-7.997, -6.401, 22.494], [-4.385, -7.537, 22.497], [-6.792, 2.68, 22.508], [-3.179, 1.545, 22.501], [-11.606, -5.265, 22.497], [-5.988, -0.725, 22.512], [-2.378, -1.861, 22.509], [-7.448, 0.784, 23.758], [-3.834, -0.351, 23.75], [-8.25, 4.193, 23.752], [-6.647, -2.624, 23.753], [-3.034, -3.758, 23.755], [-9.457, -4.892, 23.738], [-5.846, -6.031, 23.741], [-10.258, -1.49, 23.745], [-4.638, 3.055, 23.74], [-5.044, -9.433, 23.741]]}}], "notes_on_the_results": {"notes": ["at hole barriers under 0.02 eV the Fermi level is inside r²SCAN's own valence band, whose holes may hold the barrier up", "in 1 of its 2 cells the two crystals have mixed, so the interface isn't abrupt: the barrier there is that of the mixed layer found, and not of the contact's own crystal and face, and the interface energy includes the heat of that reaction, as far as this thin cell and short search let it go", "the search could add or remove atoms at the chemical potentials given, as if from a reservoir, and the interface energy includes what that gained; had the two crystals been their only source, with pure elements left over, the same cells would give −0.05 J/m², or less if those elements reacted in turn"]}, "run_times": ["structure search with the learned potential PET-MAD, 3 runs (81 to 222 atoms): 446 to 852 s each on 16 vCPUs (AMD EPYC, Intel Xeon).", "r²SCAN relaxation in our DFT code, 2 runs (222 atoms): 318 to 1,019 s each on 60 vCPUs (AMD EPYC, Intel Xeon).", "r²SCAN single point in our DFT code (222 atoms): 742 s on 60 vCPUs (AMD EPYC).", "r²SCAN single point in our DFT code (222 atoms): 223 s on 60 vCPUs (AMD EPYC)."]}